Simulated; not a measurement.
{"formula": "Mg6InSn5", "space_group": "Immm", "property": "optical response and colour of a metal", "method": {"name": "r²SCAN", "program": "dft", "known_error": "In our tests on 21 metals, its reflectance near 633 nm missed the measured one by 4 percentage points in the median, but by 19 to 28 in copper, TiN and AuAl₂, and in an earlier test by 38 in VN."}, "notes": ["The spectrum is that of independent particles, without local fields or spin–orbit coupling. The free electrons' damping isn't calculated, but taken as 0.1 eV. The transitions between bands are smeared by 0.1 eV, and their lifetimes, which would smooth peaks and dips, are left out.", "A reflectance is a flat surface's at normal incidence, and the colour is that of its mirror reflection in daylight. They and ε are means over polarisations. The film is free-standing and has that mean ε, and the sunlight is AM1.5G. The sphere is far smaller than the wavelength, and a value for a range is a mean over photon energy. The dip is the lowest clear local minimum from 390 to 750 nm, and its place is only rough.", "The lowest plasmon is taken as the first energy at which ε₁ rises through zero with an ε₂ under 2, or under 5 if that zero is sharp. The strongest peak of energy loss can lie far higher. Over 8 eV ε₁ often grazes zero, so the plasmon can be many eV wide, and another zero could have counted. Its energy hasn't been tested against measurement.", "The remaining notes are on the crystal's structure and ground state.", "r²SCAN puts grey tin, the reference for Sn, about 0.1 eV per atom too far below white tin, the metal (against the real difference in Mehl et al., arXiv:2010.07168). So a metal's formation energy can be about 0.1 eV too high for each Sn atom, as our fit to measured intermetallics also finds, with a wide scatter. That changes its energy above the hull only where elemental Sn is a competing phase."], "values": {"unscreened_plasma_energy_of_free_electrons_eV": 8.21, "least_unscreened_plasma_energy_over_polarisations_eV": 7.0, "polarisation_of_plasmon_and_onset": "along c", "lowest_plasmon_eV": 12.6, "interband_onset_eV": null, "reflectance_percent": {"450 nm": 73, "550 nm": 77, "633 nm": 67, "650 nm": 67}, "permittivity_at_633_nm": {"ε1": -4.1, "ε2": 18}, "dip_in_reflectance": {"wavelength_nm": 670, "reflectance_percent": 66}, "interband_ε2": {"0.5 eV": 91, "0.75 eV": 37, "1 eV": 14, "1.25 eV": 7.0, "1.5 eV": 4.8, "2 eV": 21, "3 eV": 15, "5 eV": 2.1}, "plasmonic_quality_−ε1/ε2_at_633_nm": 0.23, "colour_CIELAB": {"L*": 89, "a*": -5, "b*": 1, "C*": 5}, "sunlight_absorbed_by_an_opaque_piece_percent": 18, "daylight_through_a_10_nm_film_percent": 16, "width_of_hyperbolic_range_eV": 0.24, "absorption_of_a_small_sphere_in_water_um2_per_um3": {"400 to 700 nm": 9.1, "700 to 1350 nm": 3.4}, "mean_interband_ε2_from_800_to_2500_nm": 25}, "structure": {"cell": {"a": 4.655, "b": 8.545, "c": 14.088}, "sites": [["Mg", "4g", 0, 0.2532, 0], ["Mg", "8l", 0, 0.2483, 0.3329], ["In", "2b", 0, 0.5, 0.5], ["Sn", "2c", 0.5, 0.5, 0], ["Sn", "4i", 0, 0, 0.162], ["Sn", "4j", 0.5, 0, 0.331]], "relaxed_in": "r²SCAN", "starting_structure": "a calculated one from the Alexandria database"}, "ground_state": {"method": "r²SCAN", "program": "dft", "energy_above_hull_meV_per_atom": 104, "magnetic_order": "none"}, "notes_on_the_results": {"notes": ["The free electrons' plasma energy is 8.21 eV (8.7 along a, 7.0 along b and 8.8 along c). The plasmon is given for light polarised along c, where the crystal conducts best. With the transitions between bands, the lowest plasmon lies at 12.60 eV, where that polarisation's ε₁ rises through zero and ε₂, with the free electrons' part, is 0.12. By axis, the lowest plasmons are: none under 8 eV along a, 1.65 eV along b and none under 8 eV along c.", "Up to 8 eV, the mean ε₂ of the transitions between bands has a local peak of 28 at 2.2 eV. For light polarised along c, the ε₂ of the transitions between bands is already over 1 at 0.3 eV, the lowest energy that is looked at, so no onset is given. A clear window, in which it stays under 1 just above the plasmon, is looked for only where the plasmon lies under 5 eV.", "At 633 nm, by axis, ε is −18 + 18i along a, 26 + 19i along b and −20 + 17i along c. Depending on the polarisation, it reflects 75% along a, 51% along b and 76% along c, a contrast of 25 points.", "Between 0.5 and 5 eV, a small sphere of it in water absorbs with its most prominent peak at 1.60 eV, where its cross-section for each volume is 13 μm² per μm³ and ε is −3.2 + 4.8i for the polarisation that absorbs most. By 5 eV that cross-section has risen further, to 70. The sphere's plasmon needs ε₁ near −3.5 and a small ε₂.", "From 1.75 eV to 1.99 eV the crystal is hyperbolic: ε₁ is negative for one polarisation and positive for another, and in both larger in size than ε₂. The loss matters least at 1.84 eV, where ε is −20 + 13i along a, 14 + 8.0i along b and −22 + 13i along c. Its lower end is set by the positive ε₁, and just beyond it ε is 5.6 + 5.7i along b. Its upper end is set by the positive ε₁, and just beyond it ε is 27 + 28i along b.", "The remaining notes are on the crystal's structure and ground state.", "The crystal's relaxation began in space group C2/m with 12 atoms in the primitive cell, and ended within 0.03 Å of the higher symmetry of space group Immm."]}, "run_times": {"this_property": ["r²SCAN single point with independent-particle optics (12 atoms, 216 k-points, 153 bands, k·p interpolation between the k-points): 81 s on 16 vCPUs (AMD EPYC)."]}}